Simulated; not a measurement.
{"formula": "GdFe(CN)6·4H2O", "space_group": "Cmcm", "property": "orbital make-up of the electronic states", "method": {"name": "r²SCAN+rVV10, with Löwdin's projections of the states", "program": "our DFT code", "known_error": "In our tests on 61 crystals, our DFT code and VASP agreed within 0.05 eV on a centre and 1 point on a share nine times in ten, but another choice of orbitals often changes a share by 10 to 60% of itself, and typically moves a centre by 0.1 eV, or by 0.3 for an early metal's d and 0.7 for a metal's p."}, "notes": ["Our DFT code projects the states on free atoms' orbitals, made orthogonal by Löwdin's method, and our own script averages over energy, so counts and shares are approximate.", "A shell's centre is the mean energy of the middle 80% of its filled states, over all its element's atoms, and its marks are the means around their 10% and 90% points. Its count includes its share of the bonds, so a formally empty shell has one too.", "What a shell has below the lowest energy that is counted, as in the 2s bands of N, O and F, is left out, so its count can be short.", "r²SCAN puts Gd's filled 4f states about 3 eV too high, and its empty ones too low.", "Energies are from the valence-band top, and states are counted down to −12 eV. A shell may have gaps between its marks, so its centre is a mean and needn't be a level. Weight in a distant band can pull a mark far out, and the centre too.", "The shares of the highest filled and the lowest empty state are means over any states that are degenerate with them. Those within 0.3 eV can differ, since a flatter band nearby can outweigh that state.", "The rest of the states lies in shells that aren't named, such as most elements' outer s, or in no orbital, as between the atoms. Most metals' empty p shells aren't projected on, so their neighbours' counts and shares take in part of that weight.", "The d shell of Gd is wide enough to take in part of the neighbours' states, so its weight in the filled states can be too high.", "These states are calculated without spin–orbit coupling, which would split Gd 4f.", "The remaining notes are on the crystal's structure and ground state.", "Without a U, the gap in r²SCAN+rVV10 of a compound with moments on an open d shell can be several times too narrow.", "r²SCAN+rVV10 can choose the wrong magnetic order, or give one to a crystal that really has none."], "caution": "The crystal's structure or ground state is in some doubt; see the notes after the results.", "values": {"filled_shells": {"Gd 5d": {"electrons_per_atom": 1.3, "centre_eV": -4.08, "lower_mark_eV": -6.1, "upper_mark_eV": -2.3}, "Gd 4f": {"electrons_per_atom": 7.0, "centre_eV": -2.9, "lower_mark_eV": -3.4, "upper_mark_eV": -2.5}, "Fe 3d": {"electrons_per_atom": 6.6, "centre_eV": -2.32, "lower_mark_eV": -5.6, "upper_mark_eV": -0.2}, "C 2p": {"electrons_per_atom": 2.5, "centre_eV": -3.47, "lower_mark_eV": -6.5, "upper_mark_eV": -1.9}, "O 2p": {"electrons_per_atom": 5.0, "centre_eV": -4.36, "lower_mark_eV": -7.9, "upper_mark_eV": -1.8}, "N 2p": {"electrons_per_atom": 3.6, "centre_eV": -3.06, "lower_mark_eV": -5.4, "upper_mark_eV": -1.6}, "H 1s": {"electrons_per_atom": 0.4, "centre_eV": -7.47, "lower_mark_eV": -8.0, "upper_mark_eV": -4.7}}, "shares_within_0.3_eV_of_the_valence_band_top_percent": {"Fe 3d": 72, "N 2p": 25, "O 2p": 1, "C 2p": 1, "the rest": 1}, "shares_within_0.3_eV_of_the_conduction_band_bottom_percent": {"Fe 3d": 73, "N 2p": 24, "C 2p": 1, "the rest": 1}, "shares_of_the_highest_filled_state_percent": {"Fe 3d": 72, "N 2p": 26, "C 2p": 1, "the rest": 1}, "shares_of_the_lowest_empty_state_percent": {"Fe 3d": 72, "N 2p": 23, "C 2p": 2, "Gd 5d": 1, "O 2p": 1, "the rest": 1}, "other_spins_edge_below_the_valence_band_top_eV": 0.57, "other_spins_edge_above_the_conduction_band_bottom_eV": 3.36, "top_and_bottom_have_opposite_spins": false}, "structure": {"cell": {"a": 7.389, "b": 12.643, "c": 13.378}, "sites": [["Gd", "4c", 0, 0.3209, 0.25], ["Fe", "4a", 0, 0, 0], ["C", "8f", 0, 0.1386, 0.0538], ["C", "16h", 0.1853, 0.0456, 0.5887], ["O", "8f", 0, 0.3471, 0.6028], ["O", "8g", 0.245, 0.7081, 0.25], ["N", "8f", 0, 0.2232, 0.088], ["N", "16h", 0.1995, 0.4253, 0.1409], ["H", "8f", 0, 0.3159, 0.5362], ["H", "8f", 0, 0.423, 0.5938], ["H", "16h", 0.1719, 0.3091, 0.6912]], "relaxed_in": "r²SCAN+rVV10", "starting_structure": "a measured one from the Crystallography Open Database"}, "ground_state": {"method": "r²SCAN+rVV10", "program": "our DFT code", "energy_above_hull_meV_per_atom": 260, "magnetic_order": "ferrimagnetic", "kind_of_order_is_decided_in_this_method": false}, "notes_on_the_results": {"notes": ["The remaining notes are on the crystal's structure and ground state.", "The magnetic order is undecided, since the lowest states are too close to rank with confidence.", "The gap depends on the order: in r²SCAN+rVV10 and on the same k-points, another state, with opposed spins and no net moment, has a gap that is 0.11 eV wider."]}, "run_times": {"this_property": ["Our DFT code, r²SCAN+rVV10 single point with density of states (52 atoms, 75 k-points, 405-point k-mesh for the density of states, spin-polarised): 3.4 min on 16 vCPUs (AMD EPYC)."]}}